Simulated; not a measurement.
{"material": "amorphous La₀.₅Si₀.₅O₁.₅N₀.₁₇ on monolayer MoTe₂", "family": "amorphous insulators on monolayer channels", "design": {"channel": "MoTe2", "host": "Si", "guest": "La", "share": 0.5, "nitrogen": 0.1}, "what": "one periodic stack of amorphous La₀.₅Si₀.₅O₁.₅N₀.₁₇ and monolayer MoTe₂, with two interfaces", "formula": "La27Mo12H8N9O85Si27Te24", "method": "A stack is periodic, with one perfect trigonal prismatic sheet of 12 formula units between the two faces of a film of the insulator. The film was melted and quenched alone by the learned potential PET-MAD, with every mass set to 25 u, and four hydrogens on each face, which extra anions balance (two H₂O in an oxide). Restraints kept it within 21 Å, the anions apart, and each hydrogen on an anion near its face. That potential, with D3's dispersion, laid the sheet on the film and set the stack's height. Then r²SCAN+rVV10 relaxed its atoms for up to about eight steps at Γ, and r²SCAN at one other k-point lined up the sheet and the film's middle by the potentials at their atoms. The insulator's edges are medians over 6 cells of the glass alone, which PET-MAD quenched and r²SCAN relaxed. They are from PBE0 with 1/ε∞ of exact exchange, in one snapshot of PET-MAD's zero-point and 300 K vibrations. The sheet is cut from the 2H crystal, as r²SCAN+rVV10 relaxes that. Its edges are the free sheet's in HSE06, each moved as spin–orbit coupling moves r²SCAN's. The code is our DFT code, but for the crystal, the spin–orbit shifts and the glass's ε∞, which are VASP's.", "check_against_measurements": {"summary": "This method failed its check, against 20 barriers for holes by photoemission on MoS₂ and WS₂ of one or more layers. A change of insulator was 1.31 eV off (root mean square), where 0.5 was allowed and predicting no change gives 1.28. The values were 1.0 eV off, and the worst, one each of TiO₂ and ZnO, 2.5 eV. Three changes of channel on silica were 0.95 eV off, against 0.57. Six conduction edges by internal photoemission were from 0.4 eV too low to 1.4 eV too high. These figures are from before hydrogen was tethered to the anions in the melt. The channel's gap, which the barrier for electrons subtracts, is unchecked, as are the density, the permittivity and the bonds.", "properties": {}}, "caveats": ["The barriers rest on the dipoles of the film's faces, which the potential and the assumed amount of hydrogen set, and the standard errors leave that out. The potential feels no long-range field, and nothing keeps a film unpolarised. So a stack's barriers are for the film's middle, between faces whose own can differ by 2 eV. An insulator that is grown on a sheet may meet it quite differently, and its screening of the sheet's gap isn't included.", "A stack has a gap if r²SCAN gives it over 0.3 eV at its one k-point. The others are averaged in, and the mean is unsound if they are the majority.", "By our own rule, a cell is partly crystallised if its cations' strongest Bragg peak is over half a perfect crystal's. Glassy ones have 0.15 to 0.4 of it, and some lie between.", "The hybrid's gaps of these glasses can miss those of real films by about 2 eV either way. Silica's is 9.9 eV against a measured 8.9 (Afanas'ev and Stesmans, 2000).", "The quick quench leaves defects in some films, such as molecules of water, or silicon with under four anions."], "against_photoemission": "This very pair wasn't compared. In the check's SiO₂ on multilayer MoTe₂, the insulator's conduction edge over the channel's valence edge is 0.28 eV below one group's measured value. Nitrogen moves the valence edge, and this design may miss by another amount.", "this_stack": {"electron_barrier_ev": 2.483, "hole_barrier_ev": 1.866, "r2scan_gap_at_one_k_point_ev": 1.074}, "mean_of_all_stacks": {"electron_barrier_ev": 2.622, "hole_barrier_ev": 1.726, "percent_with_a_gap": 100.0}, "partly_crystallised": false, "strongest_bragg_peak_of_the_cations": 0.254, "closest_pair_across_without_hydrogen": {"atoms": "Te–O", "angstrom": 2.85}, "hydrogens_on_no_anion": 0, "oxygens_with_two_or_more_hydrogens": 0, "silicons_with_under_four_anions": 0, "quench_ps": 14.7, "structure_from_learned_potential": {"lattice_angstrom": [[12.271, 0.0, 0.0], [-6.135, 10.627, 0.0], [0.0, 0.0, 26.569]], "sites_fractional": [["Mo", 0.1411, 0.6908, 0.0796], ["Te", 0.8066, 0.3535, 0.0131], ["Te", 0.8065, 0.3549, 0.149], ["Mo", 0.3065, 0.0215, 0.0813], ["Te", 0.9728, 0.6894, 0.0127], ["Te", 0.9746, 0.6882, 0.1473], ["Mo", 0.1404, 0.1878, 0.0825], ["Te", 0.8072, 0.8559, 0.0132], ["Te", 0.8053, 0.855, 0.148], ["Mo", 0.3094, 0.5209, 0.08], ["Te", 0.9738, 0.1884, 0.015], ["Te", 0.9739, 0.1887, 0.1498], ["Mo", 0.4731, 0.8537, 0.0799], ["Te", 0.1398, 0.521, 0.0135], ["Te", 0.1432, 0.5243, 0.146], ["Mo", 0.4752, 0.3548, 0.0805], ["Te", 0.1386, 0.0213, 0.0144], ["Te", 0.1391, 0.0196, 0.1496], ["Mo", 0.64, 0.6881, 0.0801], ["Te", 0.3063, 0.351, 0.0138], ["Te", 0.3101, 0.3558, 0.1488], ["Mo", 0.8072, 0.0225, 0.0813], ["Te", 0.4741, 0.6871, 0.0121], ["Te", 0.4734, 0.6879, 0.1474], ["Mo", 0.6411, 0.188, 0.081], ["Te", 0.3075, 0.8566, 0.0123], ["Te", 0.3072, 0.8545, 0.1477], ["Mo", 0.8074, 0.521, 0.0802], ["Te", 0.474, 0.1869, 0.0133], ["Te", 0.4744, 0.1885, 0.1485], ["Mo", 0.9726, 0.8551, 0.0811], ["Te", 0.641, 0.5214, 0.0126], ["Te", 0.6414, 0.5219, 0.1477], ["Mo", 0.9722, 0.3541, 0.0815], ["Te", 0.6411, 0.021, 0.0132], ["Te", 0.639, 0.0197, 0.1482], ["O", 0.7074, 0.1238, 0.8301], ["O", 0.0562, 0.6901, 0.7351], ["O", 0.7254, 0.5281, 0.5859], ["La", 0.7488, 0.6283, 0.6619], ["O", 0.8908, 0.7881, 0.2539], ["La", 0.4418, 0.5256, 0.2926], ["O", 0.6011, 0.9912, 0.7201], ["N", 0.6219, 0.2257, 0.7258], ["O", 0.7232, 0.1786, 0.4747], ["O", 0.4043, 0.4582, 0.7899], ["Si", 0.8498, 0.1576, 0.614], ["O", 0.4408, 0.2471, 0.7927], ["O", 0.9262, 0.4924, 0.5877], ["O", 0.1129, 0.9043, 0.5038], ["La", 0.2118, 0.202, 0.3265], ["N", 0.082, 0.7954, 0.827], ["O", 0.1539, 0.4876, 0.557], ["Si", 0.5247, 0.064, 0.7236], ["O", 0.8317, 0.6533, 0.8485], ["O", 0.0552, 0.545, 0.8069], ["O", 0.3964, 0.9752, 0.4416], ["La", 0.6908, 0.1328, 0.2928], ["La", 0.1013, 0.564, 0.6368], ["Si", 0.3942, 0.3369, 0.7629], ["Si", 0.336, 0.9152, 0.637], ["La", 0.3242, 0.0469, 0.5117], ["Si", 0.1077, 0.6923, 0.795], ["N", 0.2283, 0.0584, 0.885], ["Si", 0.4138, 0.5165, 0.622], ["O", 0.7385, 0.2147, 0.3787], ["La", 0.0216, 0.8897, 0.5782], ["O", 0.5434, 0.5923, 0.6543], ["O", 0.2031, 0.8042, 0.3841], ["La", 0.5739, 0.9235, 0.4704], ["O", 0.1185, 0.0961, 0.602], ["O", 0.5055, 0.3725, 0.7204], ["O", 0.9136, 0.2233, 0.5624], ["O", 0.3563, 0.436, 0.8894], ["La", 0.2559, 0.5719, 0.3995], ["O", 0.6461, 0.5321, 0.2945], ["O", 0.5788, 0.9041, 0.3058], ["O", 0.7755, 0.0027, 0.6106], ["Si", 0.1004, 0.8032, 0.6937], ["La", 0.4931, 0.1989, 0.3915], ["O", 0.4325, 0.7265, 0.7361], ["O", 0.5904, 0.5495, 0.8518], ["O", 0.1784, 0.7054, 0.5703], ["O", 0.3607, 0.6642, 0.3161], ["Si", 0.1232, 0.2214, 0.7826], ["O", 0.3391, 0.4358, 0.3733], ["N", 0.6965, 0.4259, 0.7955], ["O", 0.3718, 0.7125, 0.5292], ["O", 0.1495, 0.3399, 0.8166], ["O", 0.9918, 0.752, 0.6511], ["Si", 0.9489, 0.7954, 0.8371], ["O", 0.4301, 0.5005, 0.563], ["La", 0.0924, 0.447, 0.2725], ["Si", 0.7042, 0.5606, 0.8164], ["Si", 0.4954, 0.7791, 0.3397], ["O", 0.7431, 0.9122, 0.5142], ["La", 0.0136, 0.7035, 0.4486], ["O", 0.5319, 0.2311, 0.4804], ["O", 0.4201, 0.0121, 0.3463], ["O", 0.8925, 0.485, 0.4485], ["N", 0.8838, 0.3263, 0.7207], ["O", 0.6523, 0.4089, 0.3719], ["Si", 0.9992, 0.2952, 0.7055], ["Si", 0.4294, 0.747, 0.5857], ["O", 0.0116, 0.1974, 0.7449], ["O", 0.7977, 0.8038, 0.5933], ["O", 0.226, 0.3694, 0.2744], ["La", 0.594, 0.8176, 0.6841], ["La", 0.5444, 0.4153, 0.5268], ["La", 0.874, 0.4418, 0.3561], ["O", 0.1585, 0.6121, 0.4749], ["O", 0.9071, 0.8499, 0.7887], ["O", 0.1291, 0.4315, 0.7014], ["O", 0.3627, 0.6261, 0.624], ["O", 0.4785, 0.4605, 0.4533], ["O", 0.2771, 0.9766, 0.6005], ["O", 0.6814, 0.8443, 0.7802], ["O", 0.9142, 0.6459, 0.3724], ["O", 0.3264, 0.2316, 0.4164], ["O", 0.8974, 0.3039, 0.2888], ["O", 0.8378, 0.7327, 0.4604], ["La", 0.9332, 0.3865, 0.5076], ["O", 0.4229, 0.8605, 0.6148], ["Si", 0.5807, 0.3191, 0.7596], ["Si", 0.7552, 0.2834, 0.686], ["O", 0.7086, 0.6402, 0.7652], ["Si", 0.7744, 0.4278, 0.5931], ["N", 0.7409, 0.0065, 0.4169], ["La", 0.2954, 0.1748, 0.6432], ["O", 0.4256, 0.031, 0.6758], ["O", 0.4296, 0.649, 0.8391], ["Si", 0.6037, 0.3912, 0.3115], ["O", 0.0656, 0.1501, 0.9078], ["N", 0.2094, 0.3607, 0.4573], ["La", 0.8929, 0.9416, 0.4393], ["O", 0.97, 0.2166, 0.6529], ["La", 0.7087, 0.6287, 0.3924], ["O", 0.9446, 0.2551, 0.4361], ["O", 0.1583, 0.9456, 0.7127], ["O", 0.9754, 0.9046, 0.8799], ["O", 0.6649, 0.3128, 0.2881], ["O", 0.149, 0.0133, 0.3051], ["O", 0.8312, 0.063, 0.2656], ["O", 0.5317, 0.0522, 0.532], ["La", 0.759, 0.8585, 0.2964], ["O", 0.2233, 0.7966, 0.6683], ["O", 0.2615, 0.7605, 0.7926], ["O", 0.7849, 0.8157, 0.7008], ["Si", 0.4491, 0.5296, 0.8477], ["O", 0.0559, 0.147, 0.392], ["Si", 0.0703, 0.2281, 0.4414], ["Si", 0.7734, 0.7967, 0.7611], ["O", 0.946, 0.3441, 0.8889], ["Si", 0.6242, 0.1949, 0.513], ["La", 0.2535, 0.9916, 0.793], ["O", 0.5784, 0.7974, 0.5847], ["O", 0.7502, 0.3993, 0.6554], ["Si", 0.2119, 0.6276, 0.5306], ["O", 0.0396, 0.1373, 0.491], ["O", 0.9993, 0.5916, 0.2775], ["La", 0.516, 0.8695, 0.8046], ["La", 0.8469, 0.3423, 0.8106], ["O", 0.4459, 0.0182, 0.7754], ["La", 0.0419, 0.8085, 0.3149], ["La", 0.2613, 0.5631, 0.7707], ["O", 0.0878, 0.4888, 0.3567], ["La", 0.1466, 0.3596, 0.9051], ["O", 0.358, 0.235, 0.5587], ["Si", 0.3524, 0.9011, 0.387], ["O", 0.8752, 0.845, 0.3613], ["La", 0.1743, 0.2885, 0.5526], ["Si", 0.0825, 0.0523, 0.8752], ["O", 0.4316, 0.8189, 0.3905], ["O", 0.6072, 0.695, 0.2412], ["Si", 0.342, 0.3714, 0.427], ["O", 0.248, 0.2463, 0.7466], ["O", 0.3083, 0.3781, 0.6412], ["O", 0.1028, 0.0984, 0.8149], ["O", 0.4501, 0.3076, 0.3148], ["N", 0.7063, 0.3166, 0.5504], ["Si", 0.7907, 0.1582, 0.4218], ["N", 0.5799, 0.711, 0.3571], ["Si", 0.7332, 0.8809, 0.5724], ["O", 0.745, 0.1868, 0.641], ["H", 0.9395, 0.5714, 0.2506], ["H", 0.8569, 0.719, 0.2307], ["H", 0.6515, 0.6483, 0.2399], ["H", 0.9036, 0.1465, 0.2677], ["H", 0.7467, 0.1097, 0.8589], ["H", 0.2971, 0.1454, 0.8961], ["H", 0.2235, 0.9967, 0.9116], ["H", 0.8987, 0.3398, 0.9188]]}, "structure_after_r2scan": {"lattice_angstrom": [[12.271, 0.0, 0.0], [-6.135, 10.627, 0.0], [0.0, 0.0, 26.569]], "sites_fractional": [["Mo", 0.164, 0.7494, 0.0822], ["Te", 0.8308, 0.4124, 0.015], ["Te", 0.8289, 0.4137, 0.1521], ["Mo", 0.3325, 0.0803, 0.0842], ["Te", 0.9979, 0.7493, 0.0146], ["Te", 0.9995, 0.7464, 0.1518], ["Mo", 0.1636, 0.2476, 0.0858], ["Te", 0.8306, 0.9134, 0.0157], ["Te", 0.8267, 0.909, 0.1525], ["Mo", 0.3338, 0.581, 0.0831], ["Te", 0.9957, 0.2447, 0.0185], ["Te", 0.9948, 0.2446, 0.1529], ["Mo", 0.4931, 0.9114, 0.0819], ["Te", 0.1626, 0.5775, 0.0164], ["Te", 0.1651, 0.5816, 0.1495], ["Mo", 0.496, 0.4102, 0.0824], ["Te", 0.1624, 0.0796, 0.0189], ["Te", 0.1637, 0.0787, 0.1527], ["Mo", 0.6624, 0.7482, 0.0827], ["Te", 0.328, 0.4106, 0.0167], ["Te", 0.3347, 0.4158, 0.1518], ["Mo", 0.8298, 0.077, 0.0848], ["Te", 0.4965, 0.7465, 0.0142], ["Te", 0.4972, 0.7496, 0.151], ["Mo", 0.6634, 0.2491, 0.0834], ["Te", 0.3294, 0.9153, 0.0145], ["Te", 0.3298, 0.9122, 0.1514], ["Mo", 0.8359, 0.5808, 0.0824], ["Te", 0.4964, 0.2449, 0.0149], ["Te", 0.4974, 0.2477, 0.152], ["Mo", 0.9938, 0.9102, 0.0847], ["Te", 0.6651, 0.58, 0.0155], ["Te", 0.6661, 0.5795, 0.1477], ["Mo", 0.9933, 0.4105, 0.0843], ["Te", 0.6648, 0.0806, 0.0166], ["Te", 0.6599, 0.0785, 0.1505], ["O", 0.7153, 0.1101, 0.8297], ["O", 0.0606, 0.6772, 0.7393], ["O", 0.7162, 0.5141, 0.588], ["La", 0.7376, 0.6055, 0.6656], ["O", 0.8467, 0.7369, 0.2517], ["La", 0.4228, 0.498, 0.2929], ["O", 0.6046, 0.9836, 0.72], ["N", 0.6244, 0.2156, 0.7258], ["O", 0.7205, 0.1653, 0.4787], ["O", 0.4132, 0.4526, 0.7881], ["Si", 0.8515, 0.1483, 0.6136], ["O", 0.4448, 0.2398, 0.7906], ["O", 0.9192, 0.4825, 0.5859], ["O", 0.1049, 0.8858, 0.5053], ["La", 0.1943, 0.1756, 0.3238], ["N", 0.0896, 0.7866, 0.8307], ["O", 0.1484, 0.479, 0.5557], ["Si", 0.526, 0.0542, 0.7246], ["O", 0.837, 0.6476, 0.8492], ["O", 0.0633, 0.5345, 0.8111], ["O", 0.3864, 0.9605, 0.4403], ["La", 0.6698, 0.1054, 0.3007], ["La", 0.0939, 0.5542, 0.6356], ["Si", 0.4011, 0.3313, 0.7604], ["Si", 0.3341, 0.9042, 0.6386], ["La", 0.3163, 0.0354, 0.5106], ["Si", 0.1147, 0.6821, 0.7989], ["N", 0.2309, 0.0515, 0.8855], ["Si", 0.4131, 0.5086, 0.6213], ["O", 0.7218, 0.2107, 0.3841], ["La", 0.0179, 0.8707, 0.5807], ["O", 0.5394, 0.5831, 0.6563], ["O", 0.1929, 0.8072, 0.3792], ["La", 0.5584, 0.9087, 0.4678], ["O", 0.1161, 0.0822, 0.6], ["O", 0.5155, 0.3688, 0.7189], ["O", 0.9214, 0.2207, 0.5635], ["O", 0.3621, 0.4262, 0.8876], ["La", 0.2442, 0.5497, 0.3999], ["O", 0.6274, 0.5023, 0.2797], ["O", 0.5543, 0.8767, 0.3022], ["O", 0.7745, 0.9945, 0.6069], ["Si", 0.0984, 0.7866, 0.6967], ["La", 0.4896, 0.1944, 0.3911], ["O", 0.4441, 0.7233, 0.7365], ["O", 0.5962, 0.5413, 0.8519], ["O", 0.1728, 0.6967, 0.5701], ["O", 0.3401, 0.6371, 0.3148], ["Si", 0.1319, 0.2178, 0.7814], ["O", 0.319, 0.4073, 0.3725], ["N", 0.7023, 0.4184, 0.7956], ["O", 0.3675, 0.704, 0.5296], ["O", 0.1623, 0.3385, 0.8148], ["O", 0.9873, 0.7283, 0.6549], ["Si", 0.956, 0.7887, 0.8376], ["O", 0.4392, 0.5002, 0.5627], ["La", 0.078, 0.4263, 0.2733], ["Si", 0.7107, 0.5537, 0.8166], ["Si", 0.4741, 0.7542, 0.3375], ["O", 0.7281, 0.8963, 0.5106], ["La", 0.0097, 0.6979, 0.4453], ["O", 0.5292, 0.2192, 0.4794], ["O", 0.4238, 0.007, 0.3458], ["O", 0.8852, 0.4786, 0.4484], ["N", 0.8866, 0.3175, 0.7204], ["O", 0.6419, 0.4019, 0.3644], ["Si", 0.002, 0.2863, 0.7049], ["Si", 0.4265, 0.7368, 0.5862], ["O", 0.0159, 0.1916, 0.7458], ["O", 0.7975, 0.797, 0.5896], ["O", 0.2073, 0.342, 0.2741], ["La", 0.6033, 0.8142, 0.6826], ["La", 0.5402, 0.4049, 0.5257], ["La", 0.8626, 0.428, 0.3555], ["O", 0.1547, 0.6065, 0.4741], ["O", 0.9174, 0.8396, 0.7871], ["O", 0.1307, 0.423, 0.7], ["O", 0.3588, 0.615, 0.6239], ["O", 0.4671, 0.4372, 0.4505], ["O", 0.2747, 0.9652, 0.6019], ["O", 0.6951, 0.8419, 0.7803], ["O", 0.9044, 0.6349, 0.3699], ["O", 0.3111, 0.2064, 0.4174], ["O", 0.8842, 0.2844, 0.2931], ["O", 0.8307, 0.7239, 0.4577], ["La", 0.9249, 0.3783, 0.5066], ["O", 0.4214, 0.8507, 0.6158], ["Si", 0.5869, 0.3119, 0.7591], ["Si", 0.7572, 0.273, 0.686], ["O", 0.7141, 0.6328, 0.7656], ["Si", 0.7678, 0.4153, 0.5935], ["N", 0.7241, 0.9975, 0.4123], ["La", 0.296, 0.1654, 0.6404], ["O", 0.4223, 0.0196, 0.6783], ["O", 0.4354, 0.6405, 0.8383], ["Si", 0.5865, 0.3683, 0.3046], ["O", 0.0705, 0.1486, 0.9066], ["N", 0.1981, 0.3421, 0.4578], ["La", 0.8759, 0.9294, 0.4355], ["O", 0.9692, 0.2013, 0.6538], ["La", 0.6994, 0.6165, 0.3915], ["O", 0.9347, 0.2431, 0.4351], ["O", 0.1547, 0.9294, 0.7151], ["O", 0.9801, 0.9017, 0.8784], ["O", 0.6383, 0.2775, 0.2864], ["O", 0.1163, 0.9896, 0.2928], ["O", 0.8076, 0.0436, 0.2623], ["O", 0.5199, 0.0372, 0.5316], ["La", 0.7362, 0.8366, 0.2922], ["O", 0.222, 0.7836, 0.6696], ["O", 0.2685, 0.7512, 0.7948], ["O", 0.7894, 0.8033, 0.6997], ["Si", 0.4552, 0.521, 0.8463], ["O", 0.0441, 0.1315, 0.3911], ["Si", 0.0581, 0.2125, 0.4409], ["Si", 0.7825, 0.7897, 0.7604], ["O", 0.946, 0.3255, 0.8885], ["Si", 0.6165, 0.1806, 0.5141], ["La", 0.2562, 0.9795, 0.7934], ["O", 0.5757, 0.7871, 0.5854], ["O", 0.7505, 0.3893, 0.6563], ["Si", 0.2073, 0.6198, 0.5301], ["O", 0.0224, 0.1191, 0.4899], ["O", 0.9839, 0.5713, 0.2744], ["La", 0.5259, 0.862, 0.8048], ["La", 0.8518, 0.333, 0.8106], ["O", 0.4513, 0.0101, 0.7775], ["La", 0.02, 0.7867, 0.3085], ["La", 0.2702, 0.5588, 0.7676], ["O", 0.0764, 0.4763, 0.3571], ["La", 0.1551, 0.3595, 0.9029], ["O", 0.3585, 0.2245, 0.5581], ["Si", 0.3438, 0.8916, 0.3845], ["O", 0.8544, 0.8284, 0.3578], ["La", 0.1546, 0.2698, 0.5525], ["Si", 0.0882, 0.0495, 0.8748], ["O", 0.4123, 0.799, 0.3876], ["O", 0.5717, 0.6708, 0.239], ["Si", 0.3269, 0.347, 0.4265], ["O", 0.2545, 0.2421, 0.7442], ["O", 0.3086, 0.3682, 0.6392], ["O", 0.1119, 0.096, 0.8143], ["O", 0.4329, 0.29, 0.3125], ["N", 0.697, 0.3021, 0.552], ["Si", 0.779, 0.149, 0.423], ["N", 0.5615, 0.6892, 0.3559], ["Si", 0.7287, 0.8701, 0.5692], ["O", 0.7475, 0.1781, 0.6405], ["H", 0.9228, 0.5455, 0.2475], ["H", 0.789, 0.647, 0.2529], ["H", 0.6169, 0.6249, 0.2357], ["H", 0.8779, 0.1285, 0.2664], ["H", 0.767, 0.0901, 0.851], ["H", 0.3033, 0.1371, 0.8961], ["H", 0.2234, 0.9873, 0.9115], ["H", 0.8867, 0.2712, 0.9136]]}, "definitions": "The barrier for holes is the channel's valence edge less the insulator's, and that for electrons is the insulator's conduction edge less the channel's. By our own rule, the glass's valence edge passes over one filled level for every 20 anions, which in oxides usually puts it 0.2 to 0.7 eV under the highest, and with nitrogen can put it further. Its conduction edge passes over up to as many empty levels that are spread over fewer than ten atoms.", "run_times": ["r²SCAN and HSE06 on the channel in our DFT code, 2 runs (3 to 12 atoms): 17 to 235 s each on 16 vCPUs (AMD EPYC, Intel Xeon).", "melt, quench and vibrations of the glass with PET-MAD, 6 runs (101 atoms): 1,865 to 2,825 s each on 4 vCPUs (AMD EPYC).", "r²SCAN relaxation of the glass in our DFT code, 6 runs (101 atoms): 283 to 578 s each on 16 vCPUs (AMD EPYC, Intel Xeon).", "levels of the glass in our DFT code, once with HSE06 and twice with dielectric-dependent PBE0, 6 runs (101 atoms): 199 to 437 s each on 16 vCPUs (AMD EPYC, Intel Xeon).", "melt and quench of the film with PET-MAD, 16 runs (156 atoms): 2,426 to 2,718 s each on 4 vCPUs (AMD EPYC).", "relaxation of the sheet on the film with PET-MAD and D3, 16 runs (192 atoms): 566 to 838 s each on 4 vCPUs (AMD EPYC).", "r²SCAN+rVV10 relaxation of the stack in our DFT code, 16 runs (192 atoms): 123 to 572 s each on 16 vCPUs (AMD EPYC, Intel Xeon)."]}